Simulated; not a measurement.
{"formula": "Y3AsO6", "space_group": "Cmc2_1", "property": "surface energy and band edges", "of": {"face": "(1 1 1)", "terminations": ["Y, with O at 0.16 Å beneath it as cut", "As, with 3 O at 0.23 Å beneath it as cut"]}, "method": {"name": "r²SCAN on a slab", "program": "dft"}, "notes": ["The cut breaks 12.6 Y–O (2.26 to 2.71 Å) bonds per nm², for the two new faces together.", "The slab's two sides differ, so its energy and stress are their means, and any pair of numbers is in the order of the terminations.", "The slab is bare and stoichiometric. A learned potential (PET-OMat) chose its cut.", "The remaining notes are on the crystal's structure and ground state.", "The gap in r²SCAN is typically 20 to 30% too narrow, by our tests."], "caution": "Some of these results are doubtful; see the notes after them.", "structure": {"cell": {"a": 8.775, "b": 11.015, "c": 5.864}, "sites": [["Y", "4a", 0, 0.0973, 0], ["Y", "8b", 0.1952, 0.3924, 0.0406], ["As", "4a", 0, 0.3243, 0.5922], ["O", "4a", 0, 0.279, 0.1281], ["O", "4a", 0, 0.4611, 0.7704], ["O", "8b", 0.1536, 0.2447, 0.7266], ["O", "8b", 0.1637, 0.0133, 0.2692]], "relaxed_in": "r²SCAN", "starting_structure": "a calculated one from the Alexandria database", "slab": {"atoms": 100, "thickness_A": 22.3, "surface_cell": {"a": 7.04, "b": 9.16, "gamma": 80.1}}}, "values": {"mean_surface_energy_J_per_m2": null, "ionisation_energy_eV": null, "electron_affinity_eV": null}, "ground_state": {"method": "r²SCAN", "program": "dft", "energy_above_hull_meV_per_atom": 72, "magnetic_order": "none"}, "notes_on_the_results": {"notes": ["As cut, the slab has an electric field inside, from a polar cut or from charge that passes between its sides, and it wasn't relaxed. Another termination of this face needn't have one. Such a field tilts a slab's levels, and makes its energy depend on its thickness. So its figures are unreliable, and none is given as a value."], "on_the_method": {"known_error": "None applies, since it gives no value."}}, "run_times": {"this_property": ["The learned potential PET-OMat, first guess at the structure, which DFT may not use (20 atoms): 10 s on 4 vCPUs (Intel Xeon).", "The learned potential PET-OMat, screening and relaxations of candidate slabs, 5 runs (at most 128 atoms): from 1.8 min (1 face) to 12 min (13 faces) on 16 vCPUs, summing to 27 min.", "r²SCAN single point, 23 runs: from 6 s (40 atoms, 6 k-points, cell with vacuum) to 13 min (120 atoms, 32 k-points, cell with vacuum) on 16 vCPUs, summing to 68 min.", "r²SCAN single point, 6 runs: from 22 s (20 atoms, 48 k-points) to 57 s (20 atoms, 140 k-points) on 4 vCPUs (Intel Xeon), summing to 3.8 min.", "r²SCAN relaxation in a fixed cell, 6 runs (cell with vacuum): from 17 s (40 atoms, 9 k-points, 6 steps) to 4.5 min (120 atoms, 6 k-points, 10 steps) on 16 vCPUs, summing to 9.6 min.", "r²SCAN single point with band energies, 3 runs (cell with vacuum): from 1.8 min (60 atoms, 12 k-points, bands at 29 k-points) to 2.6 min (120 atoms, 6 k-points, bands at 17 k-points) on 16 vCPUs, summing to 6.4 min.", "r²SCAN single point with band energies (20 atoms, 36 k-points, bands at 1 k-point): 16 s on 4 vCPUs (Intel Xeon).", "HSE06 single point with band energies (20 atoms, 36 k-points, bands at 2 k-points): 35 s on 16 vCPUs (Intel Xeon).", "HSE06 single point, 2 runs (40 atoms, 6 k-points, cell with vacuum): 71 to 86 s each on 16 vCPUs.", "Together these used 31 vCPU-hours.", "These runs were for 7 cuts of its faces together."]}}